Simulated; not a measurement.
{"formula": "Dy2O3", "space_group": "Ia-3", "property": "relaxed structure and ground state", "method": {"name": "optB86b-vdW", "program": "VASP 6.6.1", "in_general": "The crystal is relaxed with density functional theory in VASP, a plane-wave PAW code, using optB86b-vdW, a nonlocal van der Waals functional, with spin. DFT starts from a learned potential's guess (PET-MAD or PET-OMat) where that lies near the starting structure, and from the starting structure too where the guess goes far. A few collinear magnetic orders are tried wherever a moment survives, and the relaxation keeps the starting symmetry unless such an order lowers it. All this is at 0 K, for perfectly ordered crystals, without zero-point energy, spin–orbit coupling or a Hubbard U. VASP gives the energies, forces and stresses, and our own optimiser moves the atoms and the cell, with the stress corrected for the finite cutoff.", "caveats": ["Holding 4f in the core can leave false steps in formation energy against La and Lu, which keep it in the valence. We haven't measured them in optB86b-vdW. A frozen 4f shell overstates the lanthanides' contraction. In our r²SCAN tests against measured cells, insulators' volumes were typically 2% too large with Pr or Nd and 1 to 2% too small with Dy to Tm, against 0.5% too large with Y, La or Lu.", "Our PAW files hold the 4f electrons of Dy in the core, as those of a trivalent ion, so its 4f moments and levels are left out unless a method treats that shell by name."]}, "notes": ["Dy is calculated as trivalent, with its 4f electrons held in the core, so their moment and levels are left out.", "Holding 4f in the core can leave false steps in formation energy against La and Lu, which keep it in the valence. We haven't measured them in optB86b-vdW. A frozen 4f shell overstates the lanthanides' contraction. In our r²SCAN tests against measured cells, insulators' volumes were typically 2% too large with Pr or Nd and 1 to 2% too small with Dy to Tm, against 0.5% too large with Y, La or Lu."], "structure": {"cell": {"a": 10.607}, "sites": [["Dy", "8a", 0, 0, 0], ["Dy", "24d", 0.2825, 0, 0.25], ["O", "48e", 0.0984, 0.1413, 0.6295]], "relaxed_in": "optB86b-vdW", "starting_structure": "a calculated one from the Materials Project", "before_relaxation": {"space_group": "Ia-3", "cell": {"a": 10.665}, "sites": [["Dy", "8a", 0, 0, 0], ["Dy", "24d", 0.2821, 0, 0.25], ["O", "48e", 0.0989, 0.1411, 0.6293]]}}, "values": {"volume_Å3_per_atom": 14.92, "density_g_per_cm3": 8.31, "formation_energy_eV_per_atom": -3.77, "band_gap_eV": 3.94, "least_direct_gap_eV": 3.96, "magnetic_order_without_4f_moments": "none"}, "notes_on_the_results": {"notes": ["Relaxed Dy₂O₃: space group Ia-3, 40 atoms in the primitive cell, 14.92 Å³ per atom, 8.31 g/cm³", "Neighbours: Dy1 has 6 O at 2.28 Å [DyO₆ octahedron, angles 80 to 100°]. Dy2 has 6 O (2 at 2.25, 2 at 2.26 and 2 at 2.34 Å). O has 4 Dy at 2.25 to 2.34 Å. The shortest Dy–Dy distance is 3.51 Å.", "Formation energy: −3.770 eV per atom, from hcp Dy (space group P6_3/mmc) and O₂ molecules.", "Magnetism: no moments survive from a start with parallel spins. Dy's 4f moment is left out, since its 4f electrons are held in the core.", "Band gap (optB86b-vdW): 3.94 eV, indirect, from a point near k = (0.5, 0, 0) to Γ. At their nearest, the two edges' k-points lie 0.30 Å⁻¹ apart. The least direct gap is 3.96 eV, at Γ. Here k is in the reciprocal axes of the conventional cell."]}, "run_times": {"this_calculation": ["The learned potential PET-OMat, first guess at the structure, which DFT may not use (40 atoms): 10 s on 4 vCPUs (Intel Xeon).", "VASP, optB86b-vdW single point, 2 runs (40 atoms): 2.0 min (2×2×2 k-mesh, spin-polarised, light settings) and 3.0 min (32 k-points) on 32 vCPUs (AMD EPYC).", "The learned potential PET-OMat, finite-difference Hessian to precondition DFT's relaxation (40 atoms): 9 s on 4 vCPUs (Intel Xeon).", "VASP, optB86b-vdW relaxation (40 atoms, 2×2×2 k-mesh, 3 steps): 5.3 min on 32 vCPUs (AMD EPYC).", "VASP, optB86b-vdW single point with band energies (40 atoms, 3×3×3 k-mesh, bands at 38 k-points): 7.7 min on 32 vCPUs (AMD EPYC).", "Together these used 9.6 vCPU-hours."]}}